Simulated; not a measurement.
{"formula": "ScOF", "space_group": "Pbca", "property": "electric field gradients and quadrupole couplings", "method": {"name": "r²SCAN", "program": "dft", "known_error": "In our tests on 74 crystals, 83 quadrupole couplings of various elements lay typically 10% from the measured ones, and within 25% four times in five, though small ones can be far off."}, "notes": ["The gradients are for atoms at rest. Vzz is the tensor's principal value of largest size. A coupling is the size of eQVzz/h, for the isotope's tabulated quadrupole moment Q (Stone, IAEA, INDC(NDS)-0833, 2021). A site's number counts its element's sites in the structure's order.", "The remaining notes are on the crystal's structure and ground state.", "The gap in r²SCAN is typically 20 to 30% too narrow, by our tests."], "caution": "Some of these results are doubtful; see the notes after them.", "structure": {"cell": {"a": 5.309, "b": 10.119, "c": 10.003}, "sites": [["Sc", "8c", 0.1366, 0.0353, 0.1381], ["Sc", "8c", 0.1552, 0.236, 0.3905], ["O", "8c", 0.0911, 0.6267, 0.5062], ["O", "8c", 0.0997, 0.6532, 0.243], ["F", "8c", 0.103, 0.6192, 0.9911], ["F", "8c", 0.1409, 0.0949, 0.7635]], "relaxed_in": "r²SCAN", "starting_structure": "a calculated one from the Open Quantum Materials Database"}, "values": {"sites": {"Sc1": {"Vzz_1e21_V_per_m2": -4.21, "asymmetry": 0.84, "Vzz_axis": "at 54° to its shortest bond (to O)", "isotope": "45Sc", "quadrupole_coupling_size_MHz": 22.4, "highest_NQR_line_MHz": 4.44}, "Sc2": {"Vzz_1e21_V_per_m2": 3.26, "asymmetry": 0.48, "Vzz_axis": "at 66° to its shortest bond (to O)", "isotope": "45Sc", "quadrupole_coupling_size_MHz": 17.3, "highest_NQR_line_MHz": 3.63}, "O1": {"Vzz_1e21_V_per_m2": -0.74, "asymmetry": 0.49, "isotope": "17O", "quadrupole_coupling_size_MHz": 0.458, "highest_NQR_line_MHz": 0.132}, "O2": {"Vzz_1e21_V_per_m2": 0.69, "asymmetry": 0.41, "isotope": "17O", "quadrupole_coupling_size_MHz": 0.429, "highest_NQR_line_MHz": 0.125}, "F1": {"Vzz_1e21_V_per_m2": -2.54, "asymmetry": 0.32}, "F2": {"Vzz_1e21_V_per_m2": -4.01, "asymmetry": 0.69}}}, "ground_state": {"method": "r²SCAN", "program": "dft", "energy_above_hull_meV_per_atom": 27, "magnetic_order": "none"}, "notes_on_the_results": {"notes": ["Where the asymmetry is near 1, Vzz's sign and axis say little.", "The remaining notes are on the crystal's structure and ground state.", "The crystal lies 27 meV per atom above another structure of this formula, one from the Materials Project in space group P2_1/c."]}, "run_times": {"this_property": ["r²SCAN single point with electric field gradients (48 atoms, 72 k-points): 26 s on 16 vCPUs (Intel Xeon)."]}}